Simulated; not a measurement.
{"formula": "SnGeS3", "space_group": "P2_1/c", "property": "an insulator's quasiparticle gap, as photoemission measures it", "method": {"name": "G₀W₀, starting from the crystal as relaxed in r²SCAN+rVV10", "program": "dft", "settings": {"start": "PBE"}, "as_run": ["G₀W₀ from PBE, by the DFT code, on the structure that r²SCAN+rVV10 relaxed in the DFT code, with the screening's full dependence on frequency and without spin–orbit coupling or phonons."], "by_quantity": ["band gap, least direct gap: G₀W₀ from PBE"], "in_general": "One step of many-body perturbation theory corrects a starting functional's band edges for screened exchange and correlation. Excitons, phonons and spin–orbit coupling, which usually lower absorption edges, are left out. Started from r²SCAN it averaged 0.1 eV above 24 simple solids' measured gaps, and started from HSE06 0.3, scattering by 0.2. From r²SCAN, shallow filled d levels left gaps too narrow, by 1.4 eV in CuCl and 0.5 in ZnO, probably partly because our basis is incomplete. The DFT code calculates the quasiparticle levels. Our own scripts extrapolate them in plane waves and k-points, interpolate the corrections onto the crystal's denser bands, and for heavy atoms may estimate spin–orbit coupling from its effect in r²SCAN.", "caveats": ["One step of GW depends on its start. From PBE it usually leaves gaps too narrow, most with shallow filled d levels, or where it more than doubles PBE's gap."]}, "notes": ["G₀W₀ from PBE, by the DFT code, on the structure that r²SCAN+rVV10 relaxed in the DFT code, with the screening's full dependence on frequency and without spin–orbit coupling or phonons."], "structure": {"cell": {"a": 7.312, "b": 10.14, "c": 6.849, "beta": 105.2}, "sites": [["Sn", "4e", 0.1234, 0.0802, 0.2743], ["Ge", "4e", 0.3177, 0.7093, 0.4966], ["S", "4e", 0.0529, 0.6769, 0.9196], ["S", "4e", 0.2225, 0.5054, 0.415], ["S", "4e", 0.4907, 0.2159, 0.6873]], "relaxed_in": "r²SCAN+rVV10", "starting_structure": "a measured one from the Crystallography Open Database"}, "values": {"band_gap_by_G₀W₀_from_PBE_in_eV": 2.35, "least_direct_gap_by_G₀W₀_from_PBE_in_eV": 2.52, "excess_of_the_least_direct_gap_over_the_band_gap_by_G₀W₀_from_PBE_in_eV": 0.17}, "notes_on_the_results": {"notes": ["Band gap by G₀W₀: 2.35 eV, indirect, from the zone-boundary point k = (0.5, 0, 0) to Γ. The least direct gap is 2.52 eV, at a point near k = (0.29, 0, 0.03). Here k is in the reciprocal axes of the conventional cell.", "In PBE, G₀W₀'s two edge states lie 1.38 eV apart. With bare exact exchange in place of PBE's exchange and correlation they would lie 7.2 eV apart, so screening takes back 4.9 eV. The quasiparticles' weights Z are 0.76 at the top and 0.77 at the bottom.", "Convergence: 12 k-points, with the screening and the empty bands cut off at 100 eV, give an unconverged 2.35 eV. Extrapolating the mesh, from 8 and 12 points, changes that by +0.02 eV. Extrapolating the basis, by runs with harder PAW files and cutoffs of up to 260 eV on a coarser mesh, and by a remainder that is fitted to higher cutoffs in small cells, changes it by −0.02 eV. The numerical error is about ±0.06 eV, mostly from the basis.", "Spin–orbit coupling changes r²SCAN's gap by under 0.02 eV."], "on_the_method": {"caveats": ["The numerical error is about ±0.06 eV, mostly from the basis."], "uncertainty_of_the_calculation": {"band gap": "0.06 eV"}}}, "run_times": {"this_calculation": ["G₀W₀@PBE quasiparticle energies with their ground state, 3 runs (20 atoms): from 3.6 min (2 k-points, 2,467 bands, 165 eV screening cutoff) to 15 min (12 k-points, 1,205 bands, 100 eV screening cutoff) on 16 vCPUs, summing to 27 min.", "G₀W₀@PBE quasiparticle energies with their ground state, 2 runs (20 atoms, 2 k-points): 2.0 min (1,205 bands, 100 eV screening cutoff) and 9.1 min (1,305 bands, 105 eV screening cutoff) on 4 vCPUs (AMD EPYC).", "G₀W₀@PBE quasiparticle energies with their ground state (20 atoms, 2 k-points, 4,773 bands, 260 eV screening cutoff): 13 min on 60 vCPUs (AMD EPYC).", "r²SCAN+rVV10 single point with band energies (20 atoms, 20 k-points, bands at 5 k-points): 8 s on 4 vCPUs (AMD EPYC).", "r²SCAN single point (20 atoms, 20 k-points): 8 s on 4 vCPUs (AMD EPYC).", "r²SCAN single point (20 atoms, 90 k-points): 15 s on 16 vCPUs (AMD EPYC).", "r²SCAN single point with band energies, 2 runs (20 atoms, 20 k-points): 9 s (bands at 30 k-points) and 16 s (bands at 78 k-points) on 16 vCPUs (AMD EPYC).", "r²SCAN single point with band energies (20 atoms, 20 k-points, bands at 10 k-points): 10 s on 4 vCPUs (AMD EPYC).", "r²SCAN+SOC single point with band energies (20 atoms, 20 k-points, with a search for the band edges over many further k-points): 20 s on 16 vCPUs (AMD EPYC).", "Together these used 21 vCPU-hours."]}}